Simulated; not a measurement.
{"formula": "C18H20MnN4O8", "space_group": "P-1", "property": "electric field gradients and quadrupole couplings", "method": {"name": "r²SCAN+rVV10", "program": "dft", "known_error": "In our tests on 74 crystals, none a known magnet or with a U, 83 quadrupole couplings lay typically 10% from the measured ones, but small ones can be far off, and in four salts with nearly degenerate d orbitals Fe's Mössbauer splittings were mostly 1.6 to 3 times too large."}, "notes": ["The gradients are for atoms at rest. Vzz is the tensor's principal value of largest size. A coupling is the size of eQVzz/h, for the isotope's tabulated quadrupole moment Q (Stone, IAEA, INDC(NDS)-0833, 2021). A site's number counts its element's sites in the structure's order.", "The gradients are those of the magnetic state, whose order, uneven filling of the orbitals or slight distortion can give a site a gradient or an asymmetry that the structure's symmetry forbids. Where it makes a site's atoms differ, the largest is given. An NQR line leaves out the hyperfine field of that order, which would split it.", "Our tests had no ²H, and no ¹⁴N in a molecule. Where water or a CH₃, NH₃ or NH₄ group turns, a measured coupling is an average, and can be far smaller.", "The remaining notes are on the crystal's structure and ground state.", "Without a U, the gap in r²SCAN+rVV10 of a compound with moments on an open d shell can be several times too narrow.", "r²SCAN+rVV10 can choose the wrong magnetic order, or give one to a crystal that really has none."], "caution": "Some of these results are doubtful; see the notes after them.", "structure": {"cell": {"a": 5.222, "b": 9.667, "c": 10.227, "alpha": 68.86, "beta": 75.5, "gamma": 80.28}, "sites": [["N", "2i", 0.2558, 0.7899, 0.0501], ["N", "2i", 0.2693, 0.688, 0.6907], ["H", "2i", 0.0507, 0.2663, 0.1595], ["H", "2i", 0.0948, 0.4008, 0.2322], ["H", "2i", 0.1928, 0.4109, 0.913], ["H", "2i", 0.1662, 0.5816, 0.5708], ["H", "2i", 0.2492, 0.0282, 0.1772], ["H", "2i", 0.2422, 0.0899, 0.4009], ["H", "2i", 0.2808, 0.5464, 0.9695], ["H", "2i", 0.439, 0.1237, 0.0326], ["H", "2i", 0.3859, 0.797, 0.8039], ["H", "2i", 0.5141, 0.6932, 0.3554], ["Mn", "1a", 0, 0, 0], ["C", "2i", 0.0423, 0.637, 0.8096], ["C", "2i", 0.1208, 0.5134, 0.9382], ["C", "2i", 0.1489, 0.1052, 0.67], ["C", "2i", 0.232, 0.6924, 0.1635], ["C", "2i", 0.3046, 0.6535, 0.5706], ["C", "2i", 0.3381, 0.19, 0.5385], ["C", "2i", 0.3682, 0.1631, 0.41], ["C", "2i", 0.4308, 0.7761, 0.7028], ["C", "2i", 0.499, 0.7146, 0.4538], ["O", "2i", 0.0541, 0.9326, 0.3469], ["O", "2i", 0.2242, 0.0757, 0.7864], ["O", "2i", 0.2073, 0.5936, 0.2771], ["O", "2i", 0.2569, 0.0953, 0.078]], "relaxed_in": "r²SCAN+rVV10", "starting_structure": "a measured one from the Crystallography Open Database"}, "values": {"sites": {"N1": {"Vzz_1e21_V_per_m2": 0.47, "asymmetry": 0.43, "isotope": "14N", "quadrupole_coupling_size_MHz": 0.232, "highest_NQR_line_MHz": 0.199}, "N2": {"Vzz_1e21_V_per_m2": -1.76, "asymmetry": 0.15, "isotope": "14N", "quadrupole_coupling_size_MHz": 0.872, "highest_NQR_line_MHz": 0.687}, "H1": {"Vzz_1e21_V_per_m2": 2.44, "asymmetry": 0.09, "isotope": "2H", "quadrupole_coupling_size_MHz": 0.169, "highest_NQR_line_MHz": 0.13}, "H2": {"Vzz_1e21_V_per_m2": 2.63, "asymmetry": 0.11, "isotope": "2H", "quadrupole_coupling_size_MHz": 0.182, "highest_NQR_line_MHz": 0.141}, "H3": {"Vzz_1e21_V_per_m2": 2.67, "asymmetry": 0.03, "isotope": "2H", "quadrupole_coupling_size_MHz": 0.185, "highest_NQR_line_MHz": 0.14}, "H4": {"Vzz_1e21_V_per_m2": 2.74, "asymmetry": 0.08, "isotope": "2H", "quadrupole_coupling_size_MHz": 0.189, "highest_NQR_line_MHz": 0.146}, "H5": {"Vzz_1e21_V_per_m2": 3.35, "asymmetry": 0.1, "isotope": "2H", "quadrupole_coupling_size_MHz": 0.231, "highest_NQR_line_MHz": 0.18}, "H6": {"Vzz_1e21_V_per_m2": 2.65, "asymmetry": 0.04, "isotope": "2H", "quadrupole_coupling_size_MHz": 0.183, "highest_NQR_line_MHz": 0.139}, "H7": {"Vzz_1e21_V_per_m2": 2.7, "asymmetry": 0.05, "isotope": "2H", "quadrupole_coupling_size_MHz": 0.186, "highest_NQR_line_MHz": 0.142}, "H8": {"Vzz_1e21_V_per_m2": 3.27, "asymmetry": 0.12, "isotope": "2H", "quadrupole_coupling_size_MHz": 0.226, "highest_NQR_line_MHz": 0.176}, "H9": {"Vzz_1e21_V_per_m2": 2.6, "asymmetry": 0.1, "isotope": "2H", "quadrupole_coupling_size_MHz": 0.18, "highest_NQR_line_MHz": 0.139}, "H10": {"Vzz_1e21_V_per_m2": 2.87, "asymmetry": 0.03, "isotope": "2H", "quadrupole_coupling_size_MHz": 0.198, "highest_NQR_line_MHz": 0.15}, "Mn": {"Vzz_1e21_V_per_m2": 1.2, "asymmetry": 0.69, "Vzz_axis": "at 52° to its shortest bond (to O)", "isotope": "55Mn", "quadrupole_coupling_size_MHz": 9.61, "highest_NQR_line_MHz": 2.68}, "C1": {"Vzz_1e21_V_per_m2": 4.31, "asymmetry": 0.32}, "C2": {"Vzz_1e21_V_per_m2": -0.86, "asymmetry": 0.75}, "C3": {"Vzz_1e21_V_per_m2": 3.32, "asymmetry": 0.18}, "C4": {"Vzz_1e21_V_per_m2": -3.23, "asymmetry": 0.1}, "C5": {"Vzz_1e21_V_per_m2": -3.33, "asymmetry": 0.57}, "C6": {"Vzz_1e21_V_per_m2": 3.95, "asymmetry": 0.09}, "C7": {"Vzz_1e21_V_per_m2": 3.35, "asymmetry": 0.25}, "C8": {"Vzz_1e21_V_per_m2": -3.43, "asymmetry": 0.57}, "C9": {"Vzz_1e21_V_per_m2": 3.41, "asymmetry": 0.21}, "O1": {"Vzz_1e21_V_per_m2": -13.2, "asymmetry": 0.38, "isotope": "17O", "quadrupole_coupling_size_MHz": 8.18, "highest_NQR_line_MHz": 2.39}, "O2": {"Vzz_1e21_V_per_m2": -12.1, "asymmetry": 0.69, "isotope": "17O", "quadrupole_coupling_size_MHz": 7.49, "highest_NQR_line_MHz": 2.09}, "O3": {"Vzz_1e21_V_per_m2": 9.84, "asymmetry": 0.11, "isotope": "17O", "quadrupole_coupling_size_MHz": 6.09, "highest_NQR_line_MHz": 1.82}, "O4": {"Vzz_1e21_V_per_m2": -12.7, "asymmetry": 0.81, "isotope": "17O", "quadrupole_coupling_size_MHz": 7.87, "highest_NQR_line_MHz": 2.15}}}, "ground_state": {"method": "r²SCAN+rVV10", "program": "dft", "energy_above_hull_meV_per_atom": 185, "magnetic_order": "ferromagnetic", "kind_of_order_is_decided_in_this_method": false}, "notes_on_the_results": {"notes": ["By Löwdin's projections, Mn's d orbitals hold 5.20 electrons, and dxy + dx²−y² − (dxz + dyz)/2 − dz² is +0.01, with z along the axis of Vzz. These counts move charge from anions to cations, so they compare only between sites with like neighbours, and to about 0.03 electron. A positive imbalance makes Vzz more positive, but uneven p orbitals, which aren't counted, often outweigh it.", "Where the asymmetry is near 1, Vzz's sign and axis say little.", "The remaining notes are on the crystal's structure and ground state.", "Its volume ends 7% smaller than in the measured structure from which it began. The calculation leaves out thermal and zero-point expansion.", "The magnetic order is undecided, since the lowest states are too close to rank with confidence."]}, "run_times": {"this_property": ["r²SCAN+rVV10 single point with electric field gradients (51 atoms, 96 k-points, spin-polarised): 4.8 min on 16 vCPUs (Intel Xeon).", "r²SCAN+rVV10 single point (51 atoms, 96 k-points, spin-polarised): 2.1 min on 16 vCPUs (AMD EPYC).", "Together these used 1.8 vCPU-hours."]}}